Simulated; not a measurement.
{"material": "amorphous P₀.₇Si₀.₃O₂.₃₅ on Si₃Ge", "family": "amorphous insulators on silicon, germanium and other cubic channels", "design": {"channel": "Si3Ge", "host": "P", "guest": "Si", "share": 0.3, "nitrogen": 0}, "what": "one cell of amorphous P₀.₇Si₀.₃O₂.₃₅", "formula": "O80P24Si10", "method": "Quenched from the melt with the learned potential PET-MAD, which also gave the vibrations, and relaxed with its cell in r²SCAN (our DFT code). The gap with vibrations is from one snapshot, so its difference from the gap at rest is noisy. A gap is at Γ. It passes over one filled level for every 20 anions, and up to as many empty ones that are spread over fewer than ten atoms. The optical permittivity is from r²SCAN in VASP.", "check_against_measurements": {"summary": "This method failed its check, against internal photoemission from one group on 12 channels and photoemission from seven groups on silicon. Between channels, a change in the insulator's conduction edge over the channel's valence edge was 0.68 eV off (root mean square), where 0.5 was allowed and predicting no change gives 0.70. A change of insulator was 0.69 eV off for electrons, against 0.64, and 0.87 for holes, against 0.92. Without silica, both were about twice as far off as predicting no change. Against internal photoemission, the conduction edges of insulators other than silica lay 0.5 eV too low on silicon, on average, and 0.5 eV too high on germanium. Barriers for holes were 0.7 eV too high on average, and Al₂O₃'s and HfO₂'s on silicon 0.9 to 2.3 eV too high. Nine of the alloy channels weren't compared, SiGe among them. The channel's gap, which the barrier for electrons subtracts, is unchecked, as are the density, the permittivity and the bonds.", "properties": {}}, "caveats": ["By our own rule, a cell is partly crystallised if its cations' strongest Bragg peak is over half a perfect crystal's. Glassy ones have 0.15 to 0.4 of it, and some lie between.", "The hybrid's gaps of these glasses can miss those of real films by about 2 eV either way. Silica's is 9.9 eV against a measured 8.9 (Afanas'ev and Stesmans, 2000)."], "quench_ps": 14.1, "partly_crystallised": false, "density_g_cm3": 1.949, "optical_permittivity_zz": 1.943, "gap_ev": {"r2scan": 5.471, "hse06": 6.587, "dielectric_dependent_pbe0": 10.163, "dielectric_dependent_pbe0_with_vibrations": 9.572}, "cations": {"P": {"anions_around": 4.0, "median_bond_angstrom": 1.567}, "Si": {"anions_around": 4.1, "median_bond_angstrom": 1.623}}, "largest_force_left_ev_angstrom": 0.054, "structure_from_learned_potential": {"lattice_angstrom": [[12.698, 0.0, 0.0], [0.0, 12.698, 0.0], [0.0, 0.0, 12.698]], "sites_fractional": [["O", 0.6897, 0.2092, 0.687], ["P", 0.8718, 0.0457, 0.9647], ["O", 0.2892, 0.7256, 0.904], ["O", 0.1086, 0.0893, 0.0961], ["P", 0.5258, 0.0733, 0.1324], ["O", 0.0297, 0.7306, 0.4435], ["O", 0.5024, 0.0054, 0.0289], ["O", 0.67, 0.6998, 0.9192], ["Si", 0.2145, 0.8056, 0.8344], ["O", 0.6564, 0.3586, 0.071], ["O", 0.6762, 0.4129, 0.6865], ["P", 0.8283, 0.2554, 0.4764], ["O", 0.1252, 0.1258, 0.6924], ["O", 0.1656, 0.5752, 0.4638], ["O", 0.1282, 0.9127, 0.619], ["O", 0.9445, 0.8385, 0.5952], ["P", 0.0309, 0.1723, 0.0874], ["Si", 0.0454, 0.9444, 0.8827], ["O", 0.3559, 0.5676, 0.9939], ["O", 0.0455, 0.627, 0.6195], ["O", 0.9308, 0.1456, 0.0158], ["O", 0.0516, 0.3989, 0.6748], ["O", 0.8086, 0.5358, 0.5819], ["O", 0.3854, 0.3887, 0.0861], ["O", 0.3907, 0.5117, 0.6255], ["Si", 0.3484, 0.0055, 0.7512], ["O", 0.9527, 0.9506, 0.9695], ["O", 0.7379, 0.5939, 0.7693], ["Si", 0.6336, 0.4154, 0.9592], ["O", 0.0685, 0.2794, 0.0338], ["O", 0.5581, 0.1863, 0.0849], ["Si", 0.9283, 0.1488, 0.2937], ["O", 0.7927, 0.0136, 0.0529], ["O", 0.2624, 0.868, 0.4781], ["O", 0.9372, 0.9012, 0.4014], ["O", 0.2189, 0.4802, 0.295], ["O", 0.5373, 0.1811, 0.5645], ["P", 0.3318, 0.5996, 0.6885], ["O", 0.5891, 0.8717, 0.9219], ["O", 0.3313, 0.7069, 0.6494], ["O", 0.4905, 0.4062, 0.4935], ["P", 0.0102, 0.9225, 0.6445], ["P", 0.447, 0.2012, 0.6531], ["O", 0.4796, 0.7097, 0.933], ["P", 0.6577, 0.1561, 0.5797], ["P", 0.8455, 0.4911, 0.4725], ["O", 0.5627, 0.757, 0.7544], ["O", 0.7211, 0.5098, 0.9458], ["O", 0.8646, 0.3657, 0.5112], ["O", 0.8339, 0.7299, 0.4661], ["O", 0.2728, 0.0935, 0.8166], ["P", 0.1104, 0.3337, 0.9298], ["O", 0.1591, 0.2432, 0.8569], ["O", 0.0189, 0.1029, 0.3705], ["Si", 0.0485, 0.6162, 0.4937], ["P", 0.7577, 0.6139, 0.8906], ["O", 0.4998, 0.5569, 0.1337], ["O", 0.9723, 0.0336, 0.6103], ["O", 0.2792, 0.4135, 0.4858], ["P", 0.5364, 0.9885, 0.9087], ["P", 0.5759, 0.7615, 0.8675], ["O", 0.1701, 0.0455, 0.4805], ["P", 0.2264, 0.9527, 0.5443], ["P", 0.3936, 0.4638, 0.5073], ["O", 0.6926, 0.0498, 0.561], ["O", 0.6517, 0.3283, 0.8682], ["O", 0.5177, 0.4647, 0.9569], ["O", 0.8604, 0.2387, 0.3606], ["O", 0.4328, 0.9637, 0.8501], ["O", 0.1826, 0.2204, 0.3764], ["O", 0.9513, 0.2134, 0.7189], ["O", 0.2785, 0.8934, 0.7739], ["P", 0.9238, 0.801, 0.4559], ["P", 0.2466, 0.5063, 0.4019], ["O", 0.7759, 0.4945, 0.3831], ["O", 0.0881, 0.0652, 0.8758], ["O", 0.5056, 0.2836, 0.7279], ["O", 0.3489, 0.2417, 0.6109], ["O", 0.6089, 0.0672, 0.8694], ["P", 0.9939, 0.4334, 0.7678], ["O", 0.4407, 0.0684, 0.2069], ["P", 0.988, 0.1587, 0.6252], ["P", 0.3784, 0.6452, 0.9085], ["O", 0.2215, 0.551, 0.7136], ["P", 0.1601, 0.1326, 0.8042], ["O", 0.8713, 0.4391, 0.7585], ["P", 0.1178, 0.1472, 0.4339], ["O", 0.3611, 0.5599, 0.4297], ["O", 0.0029, 0.3629, 0.8722], ["O", 0.9803, 0.212, 0.193], ["O", 0.9994, 0.9141, 0.7654], ["Si", 0.1088, 0.614, 0.7265], ["O", 0.1828, 0.4197, 0.9441], ["O", 0.3931, 0.5882, 0.8007], ["Si", 0.6301, 0.3085, 0.7452], ["O", 0.0631, 0.2019, 0.5346], ["O", 0.1352, 0.8645, 0.9167], ["O", 0.8795, 0.1731, 0.5454], ["O", 0.6363, 0.0308, 0.1776], ["O", 0.7442, 0.2019, 0.1355], ["O", 0.8339, 0.0679, 0.8596], ["O", 0.3024, 0.0052, 0.6229], ["P", 0.6366, 0.2657, 0.1475], ["O", 0.9619, 0.5267, 0.459], ["O", 0.0331, 0.5455, 0.8055], ["P", 0.4436, 0.485, 0.0636], ["O", 0.8435, 0.0648, 0.249], ["O", 0.8617, 0.6501, 0.9198], ["O", 0.6064, 0.2891, 0.2548], ["Si", 0.7546, 0.0761, 0.1586], ["O", 0.7083, 0.241, 0.492], ["O", 0.4435, 0.0948, 0.7134], ["Si", 0.7725, 0.494, 0.6965], ["O", 0.1357, 0.7288, 0.7709]]}, "structure_after_r2scan": {"lattice_angstrom": [[13.042, -0.45, -0.302], [-0.45, 12.439, 0.205], [-0.302, 0.205, 12.126]], "sites_fractional": [["O", 0.6671, 0.2086, 0.6823], ["P", 0.8846, 0.0249, 0.956], ["O", 0.3101, 0.7379, 0.9206], ["O", 0.0838, 0.0741, 0.1359], ["P", 0.528, 0.0229, 0.1285], ["O", 0.0158, 0.7512, 0.4382], ["O", 0.4991, 0.9676, 0.0125], ["O", 0.6824, 0.7019, 0.9213], ["Si", 0.2227, 0.8093, 0.8552], ["O", 0.6342, 0.3347, 0.0801], ["O", 0.6856, 0.4165, 0.6874], ["P", 0.8217, 0.2584, 0.4723], ["O", 0.143, 0.1174, 0.7055], ["O", 0.1568, 0.6064, 0.4502], ["O", 0.1228, 0.9169, 0.6039], ["O", 0.944, 0.8329, 0.6084], ["P", 0.027, 0.164, 0.0944], ["Si", 0.0692, 0.9404, 0.9036], ["O", 0.37, 0.5732, 0.0164], ["O", 0.049, 0.6371, 0.6179], ["O", 0.941, 0.1371, 0.9985], ["O", 0.0362, 0.4036, 0.6687], ["O", 0.8318, 0.5366, 0.5938], ["O", 0.3874, 0.398, 0.132], ["O", 0.3827, 0.5374, 0.6203], ["Si", 0.3511, 0.0157, 0.7464], ["O", 0.969, 0.9407, 0.9765], ["O", 0.7615, 0.5939, 0.7833], ["Si", 0.6098, 0.4009, 0.9652], ["O", 0.0921, 0.2638, 0.0433], ["O", 0.5438, 0.1488, 0.0939], ["Si", 0.9161, 0.15, 0.2906], ["O", 0.8083, 0.9899, 0.0475], ["O", 0.24, 0.8954, 0.447], ["O", 0.9091, 0.9116, 0.412], ["O", 0.2073, 0.5334, 0.2686], ["O", 0.5271, 0.1927, 0.5343], ["P", 0.327, 0.6147, 0.6922], ["O", 0.6079, 0.8727, 0.8892], ["O", 0.3282, 0.7286, 0.6621], ["O", 0.4739, 0.4519, 0.4735], ["P", 0.0161, 0.924, 0.6494], ["P", 0.4401, 0.2149, 0.6218], ["O", 0.4962, 0.712, 0.937], ["P", 0.6387, 0.1591, 0.5663], ["P", 0.8467, 0.4985, 0.4744], ["O", 0.5677, 0.7249, 0.7432], ["O", 0.6956, 0.502, 0.9528], ["O", 0.8669, 0.3683, 0.5094], ["O", 0.8283, 0.7193, 0.4744], ["O", 0.3004, 0.1066, 0.8283], ["P", 0.1292, 0.3303, 0.9376], ["O", 0.1825, 0.2484, 0.8647], ["O", 0.0061, 0.1089, 0.3742], ["Si", 0.0443, 0.6344, 0.4858], ["P", 0.7577, 0.6062, 0.9126], ["O", 0.5388, 0.5522, 0.129], ["O", 0.9707, 0.0316, 0.6099], ["O", 0.2681, 0.4478, 0.4647], ["P", 0.5452, 0.9798, 0.8921], ["P", 0.5883, 0.7515, 0.8575], ["O", 0.1683, 0.0758, 0.4816], ["P", 0.2165, 0.9689, 0.5298], ["P", 0.3814, 0.5034, 0.4926], ["O", 0.6628, 0.0494, 0.552], ["O", 0.6257, 0.3195, 0.8675], ["O", 0.4953, 0.4398, 0.9633], ["O", 0.8548, 0.24, 0.3555], ["O", 0.4495, 0.954, 0.8156], ["O", 0.154, 0.2551, 0.3713], ["O", 0.9619, 0.1985, 0.7327], ["O", 0.2688, 0.911, 0.7889], ["P", 0.9104, 0.8048, 0.465], ["P", 0.2354, 0.5489, 0.3835], ["O", 0.7655, 0.4986, 0.3898], ["O", 0.1257, 0.0612, 0.9056], ["O", 0.4994, 0.3074, 0.6922], ["O", 0.3438, 0.2456, 0.57], ["O", 0.6122, 0.0766, 0.8774], ["P", 0.9956, 0.4273, 0.7742], ["O", 0.4529, 0.9929, 0.2089], ["P", 0.9726, 0.1579, 0.6244], ["P", 0.3881, 0.6518, 0.9228], ["O", 0.2185, 0.5556, 0.7079], ["P", 0.1863, 0.1322, 0.8177], ["O", 0.8756, 0.4277, 0.7792], ["P", 0.1036, 0.1684, 0.4345], ["O", 0.3478, 0.6078, 0.4195], ["O", 0.0206, 0.3493, 0.8772], ["O", 0.9643, 0.2169, 0.1838], ["O", 0.0258, 0.9166, 0.7756], ["Si", 0.1131, 0.6153, 0.73], ["O", 0.1947, 0.4266, 0.9563], ["O", 0.3841, 0.5919, 0.8114], ["Si", 0.619, 0.3126, 0.7361], ["O", 0.0518, 0.2109, 0.542], ["O", 0.1469, 0.8528, 0.9449], ["O", 0.8659, 0.1714, 0.5509], ["O", 0.642, 0.99, 0.1591], ["O", 0.7336, 0.1743, 0.0982], ["O", 0.8425, 0.033, 0.8439], ["O", 0.3011, 0.006, 0.615], ["P", 0.6371, 0.2267, 0.1451], ["O", 0.9585, 0.5383, 0.4475], ["O", 0.0396, 0.5419, 0.8133], ["P", 0.454, 0.4824, 0.0817], ["O", 0.8321, 0.0586, 0.249], ["O", 0.8557, 0.6309, 0.9696], ["O", 0.6408, 0.2292, 0.2646], ["Si", 0.754, 0.0515, 0.142], ["O", 0.705, 0.2456, 0.4838], ["O", 0.4415, 0.1132, 0.6988], ["Si", 0.7869, 0.4935, 0.7098], ["O", 0.1464, 0.7265, 0.7868]]}, "run_times": ["r²SCAN and HSE06 on the channel's crystal in our DFT code (8 atoms): 120 s on 16 vCPUs (Intel Xeon).", "melt, quench and vibrations of the glass with PET-MAD, 6 runs (114 atoms): 2,326 to 2,442 s each on 4 vCPUs (AMD EPYC).", "r²SCAN relaxation of the glass in our DFT code, 5 runs (114 atoms): 423 to 877 s each on 16 vCPUs (AMD EPYC, Intel Xeon).", "levels of the glass in our DFT code, once with HSE06 and twice with dielectric-dependent PBE0, 5 runs (114 atoms): 280 to 1,039 s each on 16 vCPUs (AMD EPYC, Intel Xeon).", "r²SCAN relaxation of the glass in our DFT code, with no result: 3,830 s on 16 vCPUs (AMD EPYC).", "melt and quench of the insulator on the channel with PET-MAD, 10 runs (228 atoms): 974 to 1,493 s each on 16 vCPUs (AMD EPYC).", "r²SCAN relaxation of the stack in our DFT code, 10 runs (228 atoms): 219 to 529 s each on 16 vCPUs (Intel Xeon)."]}